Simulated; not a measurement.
{"formula": "AgAlTeSe", "space_group": "I2_12_12_1", "property": "point defect", "of": {"defect": "Te vacancy"}, "method": {"name": "DD-RSH-CAM supercell at one k-point, with the atoms held where r²SCAN+rVV10 left them after a search in PBEsol, and corrected for its size", "program": "VASP 6.6.1, with our DFT code for the band gap and the permittivities, and pydefect 0.10.1 for the correction", "known_error": "Seven anion vacancies' levels were 0.2 eV from measured ones on average."}, "notes": ["Charges from +2 to −4 were calculated, in a supercell of 48 atoms whose images lie 11.4 Å apart. There, at one mean-value k-point, away from Γ, VASP relaxed 22 defect structures with PBEsol, and then, with r²SCAN+rVV10, the best at each charge that the defect held. A relaxation stops, often at its first step in the second functional, once it is predicted to gain under 4 meV more in the first or 8 meV in the second, and that gain is counted. One that runs out of steps may have up to 50 meV left. The size correction (after Kumagai and Oba) uses a static permittivity of 8.8 to 9.2 by axis.", "The remaining notes are on the crystal's structure and ground state.", "r²SCAN+rVV10 puts Cu's and Ag's filled d levels too high, so such a compound's gap is typically 0.6 to 1.1 eV too narrow, and can close.", "With spin–orbit coupling a gap in r²SCAN+rVV10 is usually too narrow, so it needn't be nearer the real one than the gap without."], "caution": "Some of these results are doubtful; see the notes after them.", "structure": {"cell": {"a": 6.078, "b": 6.281, "c": 11.382}, "sites": [["Ag", "4c", 0, 0.25, 0.1107], ["Al", "4c", 0, 0.25, 0.6164], ["Te", "4a", 0.7328, 0, 0.25], ["Se", "4b", 0.25, 0.9593, 0]], "relaxed_in": "r²SCAN+rVV10", "starting_structure": "a calculated one, made by putting other elements into a structure from the Materials Project or the Crystallography Open Database and relaxing it with the learned potential PET-OMat"}, "values": {"host_band_gap_eV": 2.51, "stable_charges": [2, 0, -1, -2], "transition_levels": [{"charges": "+2/0", "above_valence_band_eV": 0.94, "below_conduction_band_eV": 1.57}, {"charges": "0/-1", "above_valence_band_eV": 1.71, "below_conduction_band_eV": 0.8}, {"charges": "-1/-2", "above_valence_band_eV": 1.84, "below_conduction_band_eV": 0.67}]}, "ground_state": {"method": "r²SCAN+rVV10", "program": "our DFT code", "energy_above_hull_meV_per_atom": 27, "magnetic_order": "none"}, "notes_on_the_results": {"notes": ["VASP then ran DD-RSH-CAM on five of the defect's structures and on the perfect cell, with the atoms held. Those are the states that were stable in r²SCAN or might become so, and the hybrid hasn't tested any other charge. The valence-band top is the perfect cell's highest level, moved by r²SCAN's step from its k-point to the true top, and the gap of 2.5 eV is DD-RSH-CAM's by our DFT code. These values leave out spin–orbit coupling, which narrows the ground state's gap by 0.14 eV. DD-RSH-CAM's share of exact exchange falls from 100% at short range to 14% at long range, which is the inverse of the crystal's electronic permittivity, and is half way between at 0.4 Å.", "As the Fermi level rises through the gap, the defect's charge goes from +2 to 0, then −1, then −2. (+2/0) lies 0.94 eV above the valence-band top and 1.57 eV below the conduction-band bottom. It takes more than one electron at once (negative U), and there the charge +1 lies 0.67 eV higher. (0/−1) lies 1.71 eV above the valence-band top and 0.80 eV below the conduction-band bottom. (−1/−2) lies 1.84 eV above the valence-band top and 0.67 eV below the conduction-band bottom.", "Counting from the valence-band top, the study from r²SCAN+rVV10's energies, in HSE06's gap of 2.1 eV, has (+2/0) at 0.51 eV; (0/−2) at 1.42 eV. That puts (+2/0) 1.56 eV and (0/−2) 0.65 eV below HSE06's conduction-band bottom.", "At a charge of +2, one Al atom nearby moves 1.0 Å away from the site, and then has 2 Se at 2.34 Å, 1 Te at 2.56 Å and 1 Ag at 2.82 Å, while one other Al atom moves 0.8 Å away from the site. At a charge of 0, one Ag atom nearby moves 1.4 Å towards the site, and then has 1 Ag at 2.70 Å, 2 Al at 2.89 Å, 2 Se at 3.04 Å and 1 Te at 3.27 Å, while one other Ag atom moves 1.2 Å towards the site. At a charge of −1, with one unpaired electron and 74% of the atoms' spin on two Ag, two Al and three Se, one Ag atom nearby moves 1.9 Å towards the site, and then has 2 Al at 2.58 to 2.81 Å and 2 Ag at 2.76 to 3.25 Å, while one other Ag atom moves 1.4 Å towards the site. At a charge of −2, one Ag atom nearby moves 2.4 Å, into the empty site, and then has 2 Al at 2.55 Å and 2 Ag at 2.67 Å, while 2 other Ag atoms move 1.4 to 2.0 Å.", "At a charge of −2 it has in effect become Ag on Te's site beside a vacancy of Ag. No barrier to that change was calculated, so a plain vacancy may persist, with other levels. Only the nearest neighbours are listed, so longer bonds may be left out.", "The charge −1 is stable by only 0.07 eV, which is within this method's error, so it may not be stable at all."]}, "run_times": {"this_property": ["Our DFT code, r²SCAN DFPT permittivity and Born charges with their ground state (8 atoms, 72 k-points, further k-points of its own for the field's response): 24 s on 16 vCPUs (AMD EPYC).", "Our DFT code, RPA@r²SCAN dielectric matrix at one q-point with its ground state (8 atoms, 4 k-points, 906 empty bands, 150 eV screening cutoff): 24 s on 16 vCPUs (AMD EPYC).", "Our DFT code, DD-RSH-CAM single point (8 atoms, 48 k-points): 49 s on 16 vCPUs (AMD EPYC).", "Our DFT code, DD-RSH-CAM's screened stand-in single point with band energies (8 atoms, 48 k-points, bands at 3 k-points): 90 s on 16 vCPUs (AMD EPYC).", "Our DFT code, r²SCAN single point, 2 runs (8 atoms): 12 s (48 k-points) and 19 s (180 k-points) on 4 vCPUs (AMD EPYC).", "Our DFT code, r²SCAN single point with band energies, 2 runs (8 atoms, 48 k-points): 9 s (bands at 4 k-points) and 21 s (bands at 76 k-points) on 4 vCPUs (AMD EPYC).", "Our DFT code, HSE06 single point with band energies (8 atoms, 48 k-points, bands at 2 k-points): 57 s on 16 vCPUs (AMD EPYC).", "Our DFT code, r²SCAN single point with band energies (8 atoms, 5×5×5 k-mesh, bands at 4 k-points): 12 s on 4 vCPUs (AMD EPYC).", "Our DFT code, r²SCAN DFPT Γ-point phonons, permittivity and Born charges with their ground state (8 atoms, 72 k-points, 6×6×6 k-mesh for the density and further k-points of its own for the field's response): 56 s on 16 vCPUs (AMD EPYC).", "pydefect, finite-size charge corrections, 27 runs: 2 to 4 s each on 4 vCPUs, summing to 75 s.", "Its runs, timed or not, include those on the perfect crystal, and the semilocal search for the defect's structures."]}}